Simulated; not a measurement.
{"formula": "Mo5Ge3", "space_group": "P6_3/mcm", "property": "relaxed structure and ground state", "method": {"name": "HSEsol", "program": "dft", "in_general": "The crystal is relaxed with density functional theory in a plane-wave PAW code, using HSEsol, a hybrid of PBEsol with a quarter of exact exchange at short range, with spin. DFT starts from a learned potential's guess (PET-MAD or PET-OMat) where that lies near the starting structure, and from the starting structure too where the guess goes far. A few collinear magnetic orders are tried wherever a moment survives, and the relaxation keeps the starting symmetry unless such an order lowers it. All this is at 0 K, for perfectly ordered crystals, without zero-point energy, spin–orbit coupling, a Hubbard U or long-range dispersion forces. Here r²SCAN relaxes each crystal first and searches its magnetic orders. HSEsol then relaxes it again on a coarser k-mesh, and its energy is corrected to the usual mesh by the change that r²SCAN shows between the two. In HSE06, where we tested it, that leaves an error of about 2 meV per atom in an insulator, and up to 20 in a metal. Where both functionals give a crystal no moments and a gap of over 0.15 eV, and r²SCAN shows that the coarser mesh displaces its structure, that is corrected in the same way.", "caveats": ["In a magnetic alloy or element, HSEsol has several states of the d orbitals, and one of lower symmetry may lie below this one. In our tests in HSE06 one did in four of eight such metals, by 0.04 to 0.21 eV per atom. Opposed spins can themselves lower the symmetry and reach such a state, so the difference between the two orders may be off by as much.", "HSEsol keeps HSE06's screening length, which HSE06's authors chose partly by its agreement with 13 solids' measured band gaps."]}, "notes": ["In a magnetic alloy or element, HSEsol has several states of the d orbitals, and one of lower symmetry may lie below this one. In our tests in HSE06 one did in four of eight such metals, by 0.04 to 0.21 eV per atom. Opposed spins can themselves lower the symmetry and reach such a state, so the difference between the two orders may be off by as much.", "HSEsol began from r²SCAN's result, and ran on a coarser k-mesh. Its energy is corrected to the usual mesh by the change that r²SCAN shows between the two, which in a metal leaves it uncertain by 5 to 20 meV per atom."], "values": {"volume_Å3_per_atom": 14.77, "density_g_per_cm3": 9.81, "formation_energy_eV_per_atom": -0.036, "band_gap_eV": 0.0, "magnetic_order": "ferromagnetic", "net_spin_moment_μB_per_formula_unit": 1.96, "largest_atomic_spin_moment_μB": 0.4}, "structure": {"cell": {"a": 7.351, "c": 5.049}, "sites": [["Mo", "4d", "1/3", "2/3", 0], ["Mo", "6g", 0.2319, 0, 0.25], ["Ge", "6g", 0.6063, 0, 0.25]], "relaxed_in": "HSEsol", "starting_structure": "a calculated one from the Materials Project", "before_relaxation": {"space_group": "P6_3/mcm", "cell": {"a": 7.478, "c": 5.129}, "sites": [["Mo", "4d", "1/3", "2/3", 0], ["Mo", "6g", 0.2328, 0, 0.25], ["Ge", "6g", 0.6074, 0, 0.25]]}}, "notes_on_the_results": {"notes": ["Relaxed Mo₅Ge₃: space group P6_3/mcm, 16 atoms in the primitive cell, 14.77 Å³ per atom, 9.81 g/cm³", "Neighbours: Mo1 has 8 Mo (2 at 2.52 and 6 at 3.16 Å) and 6 Ge at 2.59 Å. Mo2 has 5 Ge (2 at 2.52, 1 at 2.75 and 2 at 2.79 Å) and 10 Mo (2 at 2.95, 4 at 3.05 and 4 at 3.16 Å). Ge has 9 Mo at 2.52 to 2.79 Å and 2 Ge at 2.97 Å.", "Formation energy: −0.036 eV per atom, from bcc Mo (space group Im-3m) and Ge (space group Fd-3m).", "Magnetism: undecided, since HSEsol can't rank its best parallel and opposed orders. The results here are for the one that is ferromagnetic, with a net moment of 1.96 μB per formula unit (μ₀M = 0.193 T). The moments within atomic spheres, whose radii are about 0.4 of each atom's shortest bond and so grow with it, are Mo1 0.19, Mo2 0.40 μB. r²SCAN searched the magnetic orders from 11 collinear starts, and its best with opposed spins was then relaxed in HSEsol too. In HSEsol that lies 0.4 meV per magnetic atom above parallel spins, give or take 53 on these k-meshes, which is too little to rank them. In r²SCAN itself, the best order with opposed spins lies 0.2 meV per magnetic atom below parallel spins.", "r²SCAN had relaxed the crystal to 15.22 Å³ per atom.", "Band gap (HSEsol): none, so it is a metal."]}, "run_times": {"this_calculation": ["The learned potential PET-MAD, first guess at the structure, which DFT may not use (16 atoms): 16 s on 4 vCPUs (Intel Xeon).", "r²SCAN single point, 13 runs: from 7 s (16 atoms, 80 k-points) to 1.8 min (16 atoms, 175 k-points, spin-polarised, light settings) on 4 vCPUs, summing to 5.6 min.", "r²SCAN single point, 15 runs (spin-polarised): from 11 s (16 atoms, 175 k-points, light settings) to 1.8 min (32 atoms, 192 k-points) on 16 vCPUs, summing to 11 min.", "r²SCAN relaxation, 2 runs (16 atoms, spin-polarised, 4 steps): 19 s (200 k-points) and 33 s (480 k-points) on 16 vCPUs (Intel Xeon).", "HSEsol single point, 2 runs (spin-polarised): 8.0 min (16 atoms, 80 k-points) and 13 min (32 atoms, 18 k-points) on 32 vCPUs.", "HSEsol single point (16 atoms, 80 k-points): 60 s on 16 vCPUs (AMD EPYC).", "HSEsol relaxation, 2 runs (spin-polarised, 6 steps): 8.9 min (16 atoms, 80 k-points) and 44 min (32 atoms, 18 k-points) on 32 vCPUs.", "HSEsol relaxation (16 atoms, 80 k-points, 7 steps): 7.2 min on 16 vCPUs (Intel Xeon).", "Together these used 46 vCPU-hours."]}}